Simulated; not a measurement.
{"formula": "C18H18ClFeN", "space_group": "P-1", "property": "vacancy", "of": {"defect": "Cl vacancy", "charge": 0}, "method": {"name": "r²SCAN+rVV10 supercell, relaxed in a fixed cell", "program": "dft", "known_error": "In 25 pure metals the vacancy's energy was 0.3 eV from the measured one on average and up to 1.1 eV off, and five vacancies other than O's in compounds with a gap were 0.2 to 1.1 eV too low; no alloy or metallic compound was checked, and of magnetic compounds only two oxides, whose O vacancies were 0.3 and 0.9 eV too high."}, "notes": ["It is in a supercell of 156 atoms that repeats every 10.7 Å.", "In the compound the chemical potential of Cl is at most its element's, and wherever it is lower, the vacancy costs less by as much.", "Only the neutral defect was calculated, though in a crystal with a gap a charged one may cost less.", "The remaining notes are on the crystal's structure and ground state.", "In a crystal of molecules, the gap in r²SCAN+rVV10 was typically 35 to 45% narrower than by G₀W₀ in our tests."], "structure": {"cell": {"a": 7.979, "b": 10.107, "c": 10.292, "alpha": 116.68, "beta": 90.22, "gamma": 107.57}, "sites": [["N", "2i", 0.2484, 0.323, 0.447], ["H", "2i", 0.0078, 0.7368, 0.9462], ["H", "2i", 0.0699, 0.4964, 0.8112], ["H", "2i", 0.0367, 0.7388, 0.4669], ["H", "2i", 0.0478, 0.3644, 0.3517], ["H", "2i", 0.0954, 0.0224, 0.6051], ["H", "2i", 0.1418, 0.2292, 0.2273], ["H", "2i", 0.196, 0.544, 0.0338], ["H", "2i", 0.2368, 0.2727, 0.8744], ["H", "2i", 0.2218, 0.6056, 0.5278], ["H", "2i", 0.2543, 0.1621, 0.5176], ["H", "2i", 0.2641, 0.4333, 0.3133], ["H", "2i", 0.2995, 0.9905, 0.1057], ["H", "2i", 0.3678, 0.9252, 0.4871], ["H", "2i", 0.4103, 0.1803, 0.4006], ["H", "2i", 0.4335, 0.3446, 0.6807], ["H", "2i", 0.467, 0.8076, 0.2178], ["H", "2i", 0.4676, 0.8177, 0.9776], ["H", "2i", 0.4755, 0.4304, 0.076], ["Fe", "2i", 0.12, 0.8085, 0.2352], ["C", "2i", 0.022, 0.8221, 0.0602], ["C", "2i", 0.0324, 0.0521, 0.7022], ["C", "2i", 0.0588, 0.5958, 0.2313], ["C", "2i", 0.1074, 0.1827, 0.845], ["C", "2i", 0.1151, 0.7206, 0.379], ["C", "2i", 0.1445, 0.0334, 0.2922], ["C", "2i", 0.1767, 0.9553, 0.1445], ["C", "2i", 0.1719, 0.3389, 0.3291], ["C", "2i", 0.1997, 0.6172, 0.1498], ["C", "2i", 0.2733, 0.1752, 0.4185], ["C", "2i", 0.2848, 0.5936, 0.613], ["C", "2i", 0.2908, 0.8196, 0.3891], ["C", "2i", 0.3109, 0.4511, 0.5833], ["C", "2i", 0.3412, 0.7202, 0.7534], ["C", "2i", 0.3432, 0.7562, 0.2472], ["C", "2i", 0.4004, 0.447, 0.6994], ["C", "2i", 0.425, 0.7162, 0.8694], ["C", "2i", 0.4542, 0.5766, 0.8381], ["Cl", "2i", 0.3026, 0.8926, 0.7847]], "relaxed_in": "r²SCAN+rVV10", "starting_structure": "a measured one from the Crystallography Open Database"}, "values": {"formation_energy_with_its_atom_put_in_its_element_eV": 3.13, "the_same_with_no_atom_moved_eV": 3.18, "element_as": "Cl₂ molecules", "change_of_net_moment_muB": 1.0}, "ground_state": {"method": "r²SCAN+rVV10", "program": "dft", "energy_above_hull_meV_per_atom": 211, "magnetic_order": "none"}, "notes_on_the_results": {"notes": ["Relaxing moves the nearest atom, C, by 0.05 Å outwards.", "The crystal's gap in r²SCAN+rVV10 is 3.09 eV, and the vacancy leaves 1.0 empty states in it, about 2.1 eV above the valence band. Its filled levels lie in the valence band or near it, so any electrons that it frees lie that low, which doesn't rule out a deep donor.", "A learned potential (PET-OMat) gave DFT its first guess. It also pushed the atoms around this vacancy to look for other minima, and the lowest that it reached in that way led DFT to the same energy as another starting structure.", "The remaining notes are on the crystal's structure and ground state.", "Its volume ends 7% smaller than in the measured structure from which it began. The calculation leaves out thermal and zero-point expansion."]}, "run_times": {"this_property": ["Choice of a supercell: 1 s on 16 vCPUs (Intel Xeon).", "The learned potential PET-OMat, relaxations of a supercell with a vacancy (155 atoms, 1 defect position): 4.8 min on 16 vCPUs (Intel Xeon).", "r²SCAN+rVV10 relaxation in a fixed cell, 5 runs (6 k-points): from 32 s (156 atoms, 9 steps) to 78 s (155 atoms, spin-polarised, 11 steps) on 16 vCPUs (AMD EPYC), summing to 4.8 min.", "r²SCAN+rVV10 single point, 9 runs: from 12 s (78 atoms, 24 k-points) to 36 s (155 atoms, 12 k-points, spin-polarised) on 16 vCPUs, summing to 3.5 min.", "Together these used 3.5 vCPU-hours.", "Its runs, timed or not, include those on the perfect crystal, but not any shared ones behind its element's energy."]}}